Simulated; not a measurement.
{"formula": "CdCN3H6Br3", "space_group": "C2/c", "property": "band gap under pressure", "method": {"name": "r²SCAN+rVV10, from cells of slightly less and more volume with the shape and atoms relaxed, at 0 K", "program": "dft", "known_error": "In our tests of r²SCAN on nine mostly stiff crystals without moments, the gap's dE/d ln V was on average 1.0 eV from the measured one and its dE/dP 7 meV per GPa, though a soft crystal's error per GPa can be many times that."}, "notes": ["Its molecules, chains or layers are only weakly bound to one another, so the modulus, and any slope per GPa, is rough.", "The remaining notes are on the crystal's structure and ground state.", "The gap in r²SCAN+rVV10 is typically 20 to 30% too narrow, by our tests."], "caution": "Some of these results are doubtful; see the notes after them.", "values": {"gap_slope_with_pressure_meV_per_GPa": -9.9, "gap_slope_with_log_volume_eV": 0.15, "least_direct_gap_slope_with_log_volume_eV": 0.14, "hydrostatic_bulk_modulus_GPa": 14.8}, "structure": {"cell": {"a": 7.485, "b": 16.023, "c": 7.387, "beta": 109.73}, "sites": [["Cd", "4e", 0, 0.0493, 0.25], ["C", "4e", 0, 0.6855, 0.25], ["N", "4e", 0, 0.7685, 0.25], ["N", "8f", 0.0191, 0.3561, 0.9109], ["H", "8f", 0.0074, 0.1997, 0.8701], ["H", "8f", 0.0243, 0.3254, 0.0321], ["H", "8f", 0.0347, 0.4187, 0.9151], ["Br", "4e", 0, 0.2108, 0.25], ["Br", "8f", 0.2376, 0.0449, 0.6461]], "relaxed_in": "r²SCAN+rVV10", "starting_structure": "a calculated one from the Materials Project"}, "ground_state": {"method": "r²SCAN+rVV10", "program": "dft", "energy_above_hull_meV_per_atom": 20, "band_gap_eV": 3.8, "magnetic_order": "none"}, "notes_on_the_results": {"notes": ["With 2% less and more volume (steps of 0.02 in ln V), and the shape and atoms relaxed, the pressure changes by +0.32 and −0.28 GPa, which is a bulk modulus of 14.8 GPa. Each 1% of volume changes a by 0.57%, b by 0.30% and c by 0.14%, and the angles too.", "The r²SCAN+rVV10 gap changes by −3 meV when squeezed and by +3 meV when stretched, so dE/d ln V is 0.15 eV and dE/dP is −9.9 meV per GPa.", "The least direct gap changes by −3 meV when squeezed and by +2 meV when stretched, so its dE/d ln V is 0.14 eV and its dE/dP is −9.4 meV per GPa.", "A slope of under 1 eV in the volume is within the method's error, so even its sign is unsure."]}, "run_times": {"this_property": ["r²SCAN+rVV10 relaxation in a fixed cell, 7 runs (28 atoms, 108 k-points): from 14 s (1 step) to 46 s (3 steps) on 16 vCPUs (AMD EPYC), summing to 4.1 min.", "r²SCAN+rVV10 single point with band energies, 3 runs (28 atoms, 3×3×3 k-mesh, bands at 34 k-points): 8 to 10 s each on 16 vCPUs (AMD EPYC), summing to 27 s.", "Together these used 73 vCPU-minutes."]}}